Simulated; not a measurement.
{"formula": "AuNb2S6", "space_group": "C2/m", "property": "relaxed structure and formation energy", "method": {"name": "r²SCAN+rVV10", "program": "dft", "known_error": "On layered crystals in our tests, it missed measured formation enthalpies by 0.08 eV per atom and volumes by 1.9% on average. Its competing phases and elements may have used any of our builds. Put on one zero, their energies agreed within 0.13 meV per atom in nine of ten, but about one magnetic run in fifty ended in another state."}, "notes": ["A learned potential took the relaxation's first steps, and DFT finished it. No distortion of lower symmetry was looked for, except any that an order of spins or orbitals brings, so the crystal may be unstable against one.", "The values with spin–orbit coupling rest on a further run, with no atom moved. All the others leave it out.", "The hull is built from a list of measured and predicted phases of these elements, in the same method. Most of those were relaxed by a learned potential and then loosely by DFT, which in a few left the potential's cell as it was.", "In our tests the cohesive energies of 22 transition metals missed by 0.4 eV per atom on average, and a compound carries its elements' errors in proportion.", "The states at the Fermi level are averaged over about 0.1 eV.", "A label such as S1 counts that element's sites, in the structure's order.", "The formation energy is relative to fcc Au, bcc Nb and orthorhombic S₈.", "Our list of phases has no other structure of this formula, so none was compared."], "structure": {"cell": {"a": 11.951, "b": 3.3, "c": 10.032, "beta": 115.56}, "sites": [["Au", "2a", 0, 0, 0], ["Nb", "4i", 0.3144, 0, 0.705], ["S", "4i", 0.0138, 0, 0.2448], ["S", "4i", 0.2215, 0, 0.1315], ["S", "4i", 0.3405, 0, 0.4585]], "relaxed_in": "r²SCAN+rVV10", "before_relaxation": {"source": "a calculated one from the Alexandria database", "space_group": "C2/m", "cell": {"a": 13.339, "b": 3.321, "c": 10.679, "beta": 120.75}, "sites": [["Au", "2a", 0, 0, 0], ["Nb", "4i", 0.317, 0, 0.7041], ["S", "4i", 0.0229, 0, 0.2393], ["S", "4i", 0.212, 0, 0.1417], ["S", "4i", 0.3315, 0, 0.4659]]}}, "values": {"formation_energy_eV_per_atom": -0.833, "energy_above_hull_meV_per_atom": 38, "cohesive_energy_eV_per_atom": 4.81, "band_gap_eV": 0.0, "states_at_fermi_level_per_eV_per_atom": 0.22, "unenhanced_sommerfeld_coefficient_mJ_per_K2_per_mol_of_atoms": 0.53, "density_g_per_cm3": 5.35, "volume_Å3_per_atom": 19.83, "magnetic_order": "none", "formation_energy_with_spin_orbit_eV_per_atom": -0.839, "band_gap_with_spin_orbit_eV": 0.0, "states_at_fermi_level_with_spin_orbit_per_eV_per_atom": 0.22, "dimensions_of_bonding": 2, "is_polar": false, "nearest_neighbours_Å": {"Au–S": 2.39, "Nb–S": 2.49}, "neighbours": {"Au": "4 S at 2.39 Å and 4 Nb at 3.28 Å [AuS₄ square, angles 82 to 98°]", "Nb": "7 S (4 at 2.49, 2 at 2.51 and 1 at 2.62 Å) and 2 Au at 3.28 Å", "S1": "1 Au at 2.39 Å and 2 Nb at 2.51 Å", "S2": "1 Au at 2.39 Å and 2 Nb at 2.49 Å", "S3": "3 Nb (2 at 2.49 and 1 at 2.62 Å)"}, "shortest_distances_of_other_pairs_Å": {"Au–Au": 3.3, "Nb–Nb": 3.3}, "lowest_mixture_of_other_formulas": [{"formula": "NbS3", "space_group": "P2_1/m", "share_of_atoms": 0.667, "formation_energy_eV_per_atom": -0.973, "structure_is_from": "the Materials Project"}, {"formula": "AuNbS2", "space_group": "P6_3/mmc", "share_of_atoms": 0.222, "formation_energy_eV_per_atom": -0.958, "structure_is_by_analogy": true}, {"formula": "AuS", "space_group": "C2/m", "share_of_atoms": 0.111, "formation_energy_eV_per_atom": -0.089, "structure_is_from": "our own calculations"}], "energy_above_that_mixture_meV_per_atom": 38}, "notes_on_the_results": {"notes": ["Through its 4 S, Au shares edges with 4 Nb. Through its 7 S, Nb shares faces with 2 Nb, and edges with 2 Au and 2 Nb.", "The strongest bonds, judged by their lengths, form layers, and the shortest contact between those is S–S at 3.42 Å.", "No lower state came from starting with parallel spins."]}, "run_times": {"relaxation_and_ground_state": ["The learned potential PET-MAD, first guess at the structure, which DFT may not use (9 atoms): 18 s on 4 vCPUs (AMD EPYC).", "r²SCAN+rVV10 single point, 2 runs (9 atoms): 11 s (225 k-points, light settings) and 13 s (54 k-points, spin-polarised) on 4 vCPUs (AMD EPYC).", "r²SCAN+rVV10 single point, 2 runs (9 atoms, 225 k-points, spin-polarised, light settings): 5 to 7 s each on 16 vCPUs (AMD EPYC).", "r²SCAN+rVV10 relaxation, 2 runs (9 atoms): 13 s (225 k-points, 9 steps) and 13 s (525 k-points, 4 steps) on 16 vCPUs (AMD EPYC).", "r²SCAN+rVV10 single point with band energies (9 atoms, 288 k-points, bands at 346 k-points): 11 s on 16 vCPUs (AMD EPYC).", "r²SCAN+rVV10 single point with density of states (9 atoms, 108 k-points, 864-point k-mesh for the density of states): 11 s on 16 vCPUs (AMD EPYC).", "r²SCAN+rVV10+SOC single point with density of states (9 atoms, 108 k-points, 864-point k-mesh for the density of states): 20 s on 16 vCPUs (AMD EPYC).", "Together these used 24 vCPU-minutes."]}}